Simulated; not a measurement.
{"formula": "Tm5Re2O12", "space_group": "C2/m", "property": "dielectric response", "method": {"name": "PBEsol+U (U = 2.5 eV on Re) perturbation theory, at 0 K, in its magnetic order", "program": "our DFT code", "known_error": "In our tests of PBEsol on magnetic insulators, nearly all with a U, the electronic permittivity was typically 17% above the measured one (17 crystals, whose mean errors ran from 5 to 40%), and the static one typically 15% off, mostly too high, and at worst by about 43% (19, many measured at room temperature), but no tested crystal had a moment on a 4d or 5d metal."}, "notes": ["The indices and the reflectance, at normal incidence, hold well below the gap and above the vibrations, and the polarisability is by Clausius and Mossotti's relation. A single permittivity is a mean over directions, and the single index and the reflectance follow from the mean electronic permittivity. The principal indices are listed lowest first, and the birefringence is their spread.", "Tensors have x along a and y in the plane of a and b.", "The listed frequencies are harmonic, at Γ and transverse, with each degenerate set given once. Stability away from Γ wasn't calculated.", "The static permittivity is for a cell that keeps its shape, so it leaves out any part from a piezoelectric strain.", "The remaining notes are on the crystal's structure and ground state.", "Tm is calculated as trivalent, with its 4f electrons held in the core, so their moment and levels are left out. Its PAW file is pslibrary's, regenerated with an added f projector that was set by agreement with VASP.", "Tm's empty 4f level may really lie below the conduction band, and narrow the gap.", "The ground state's band edges weren't searched for again with spin–orbit coupling, so its gap with that may be too wide. The ground state's two gaps alone don't show whether spin–orbit coupling has inverted the bands.", "The ground state's values with spin–orbit coupling are our DFT code's without it, plus the changes that VASP finds in r²SCAN, since our DFT code can't add it with our PAW files that hold 4f electrons in the core.", "r²SCAN can choose the wrong magnetic order, or give one to a crystal that really has none."], "caution": "Some of these results are doubtful; see the notes after them.", "structure": {"cell": {"a": 12.175, "b": 5.561, "c": 7.378, "beta": 107.92}, "sites": [["Tm", "2a", 0, 0, 0], ["Tm", "4i", 0.3026, 0, 0.1405], ["Tm", "4i", 0.3144, 0, 0.6769], ["Re", "4h", 0, 0.2137, 0.5], ["O", "4i", 0.0023, 0, 0.292], ["O", "4i", 0.4992, 0, 0.3196], ["O", "8j", 0.1536, 0.2522, 0.0726], ["O", "8j", 0.1667, 0.2544, 0.5864]], "relaxed_in": "r²SCAN", "starting_structure": "a measured one from the Crystallography Open Database"}, "values": {"static_permittivity": 16.4, "electronic_permittivity": 5.54, "ionic_permittivity": 10.9, "refractive_index": 2.35, "principal_refractive_indices": [2.131, 2.322, 2.586], "birefringence": 0.455, "reflectance_below_the_gap": 0.163, "electronic_polarisability_Å3_per_formula_unit": 33.9, "static_permittivity_tensor": [[15.5, 0, 0.1], [0, 17.6, 0], [0.1, 0, 16.1]], "electronic_permittivity_tensor": [[5.34, 0, 0.21], [0, 6.69, 0], [0.21, 0, 4.6]], "born_charges_e": [{"site": "Tm1", "mean": 4.52, "tensor": [[4.86, 0, -0.19], [0, 3.4, 0], [-0.14, 0, 5.31]]}, {"site": "Tm2", "mean": 3.9, "tensor": [[4.48, 0.12, -0.35], [-0.09, 3.62, 0.07], [-0.07, 0.09, 3.59]]}, {"site": "Tm3", "mean": 3.61, "tensor": [[3.11, 0.17, 0.53], [0.06, 3.83, -0.08], [0.04, 0.03, 3.89]]}, {"site": "Re1", "mean": 5.08, "tensor": [[5.68, 0, 0.44], [0, 5.4, 0], [0.68, 0, 4.15]]}, {"site": "Re2", "mean": 3.32, "tensor": [[4.2, 0, 0.78], [0, 3.5, 0], [0.82, 0, 2.27]]}, {"site": "O1", "mean": -2.41, "tensor": [[-2.04, -0.01, -0.03], [0.01, -3.74, -0.18], [-0.13, 0.14, -1.44]]}, {"site": "O2", "mean": -1.83, "tensor": [[-1.1, 0.14, 0.75], [0.11, -1.17, -0.4], [0.76, -0.47, -3.21]]}, {"site": "O3", "mean": -2.49, "tensor": [[-2.44, -0.15, -0.12], [-0.22, -2.6, -0.11], [0.06, -0.1, -2.43]]}, {"site": "O4", "mean": -2.5, "tensor": [[-2.4, 0.12, -0.15], [0.25, -2.66, 0.14], [0.06, 0.1, -2.43]]}, {"site": "O5", "mean": -2.42, "tensor": [[-3.58, 0.03, -0.59], [-0.65, -1.72, -0.26], [-0.75, -0.03, -1.98]]}, {"site": "O6", "mean": -2.33, "tensor": [[-3.39, -0.19, -0.56], [0.53, -1.71, 0.2], [-0.66, -0.07, -1.87]]}], "infrared_active_frequencies_cm-1": [76, 78, 97, 102, 103, 115, 126, 131, 135, 148, 154, 162, 165, 171, 187, 201, 203, 209, 228, 263, 269, 287, 297, 299, 316, 334, 341, 343, 347, 349, 363, 387, 393, 399, 408, 408, 420, 423, 443, 468, 482, 497, 500, 520, 522, 535, 536, 566, 605, 616, 645, 734, 746, 849], "permittivity_that_each_adds": [0.88, 0.02, 0.56, 0.0, 0.03, 0.0, 0.0, 0.3, 0.03, 0.0, 0.27, 0.07, 0.0, 0.07, 0.75, 0.0, 0.94, 0.02, 0.68, 0.01, 0.01, 0.11, 0.56, 0.75, 0.05, 1.64, 0.73, 0.0, 0.02, 0.01, 0.06, 0.02, 0.01, 0.11, 0.02, 0.6, 0.08, 0.46, 0.0, 0.0, 0.01, 0.17, 0.0, 0.01, 0.24, 0.01, 0.0, 0.05, 0.08, 0.04, 0.19, 0.0, 0.17, 0.0], "other_optical_frequencies_cm-1": [], "highest_polar_longitudinal_frequency_cm-1": 849}, "ground_state": {"method": "r²SCAN", "program": "our DFT code", "energy_above_hull_meV_per_atom": 0, "magnetic_order_without_4f_moments": "ferromagnetic", "kind_of_order_is_decided_in_this_method": false}, "notes_on_the_results": {"notes": ["In r²SCAN the gap is under 0.3 eV, so the crystal was relaxed again in PBEsol+U, with a U of 2.5 eV on Re. These results are for that crystal, and the structure that is given is the one from which it began. The new cell is 0.6% smaller, with the space group C2, and its gap on the k-mesh is 0.56 eV. Any axes, sites and symmetries in these results are that group's.", "The least direct gap is only 0.67 eV in PBEsol+U, whose gaps are usually too narrow, so the electronic permittivity and the figures that grow with it may be too large. In our tests r²SCAN's ε∞ was 7% above measurement in GaAs, but 29% in Cu₂O, whose band edge has d states.", "Of the 10.9 that the ions add to the mean permittivity, 1.64 comes from the vibration at 334 cm⁻¹ (kinetic energy 92% O), 0.94 from that at 203 cm⁻¹ (71% Tm, 15% O and 14% Re) and 0.88 from that at 76 cm⁻¹ (45% Re, 44% Tm and 11% O). The polar vibrations' mean frequency, weighted by what each adds and taken over inverse squares, is 174 cm⁻¹.", "The lowest optical vibration's kinetic energy is 45% Re, 44% Tm and 11% O, and the highest one's 99% O.", "Spin–orbit coupling may invert the bands, and these values, which leave it out, could then be far off.", "With so narrow a gap the electronic permittivity can be far off.", "The remaining notes are on the crystal's structure and ground state.", "The magnetic order is undecided, since the lowest states are too close to rank with confidence.", "In r²SCAN, a gap as narrow as this crystal's is often half the real one, or less."]}, "run_times": {"this_property": ["Our DFT code, PBEsol+U single point, 8 runs (19 atoms, spin-polarised): from 13 s to 35 s (both of those: 36 k-points) on 4 vCPUs (AMD EPYC), summing to 3.5 min.", "Our DFT code, PBEsol+U single point, 2 runs (19 atoms, spin-polarised): 48 s (200 k-points) and 77 s (240 k-points) on 16 vCPUs (AMD EPYC).", "Our DFT code, PBEsol+U search for the lowest filling of the orbitals, 3 runs (19 atoms, 15 k-points, spin-polarised, light settings): 14 s to 2.6 min each on 4 vCPUs (AMD EPYC), summing to 3.6 min.", "Our DFT code, PBEsol+U relaxation, 2 runs (19 atoms, 100 k-points, spin-polarised): 37 s (2 steps) and 2.9 min (10 steps) on 16 vCPUs (AMD EPYC).", "Our DFT code, PBEsol+U single point with band energies, 2 runs (19 atoms, 200 k-points, spin-polarised): 41 s (bands at 21 k-points) and 66 s (bands at 156 k-points) on 16 vCPUs (AMD EPYC).", "Our DFT code, PBEsol+U DFPT Γ-point phonons, permittivity and Born charges with their ground state (19 atoms, 200 k-points, 480-point k-mesh for the field's response in a reduced basis, spin-polarised): 52 min on 32 vCPUs (AMD EPYC).", "Together these used 30 vCPU-hours."]}}